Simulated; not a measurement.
{"formula": "Cu3Pt3Te8", "space_group": "R-3m", "property": "relaxed structure and formation energy", "method": {"name": "r²SCAN+rVV10", "program": "our DFT code"}, "notes": ["A learned potential took the relaxation's first steps, and DFT finished it. No distortion of lower symmetry was looked for, except any that an order of spins or orbitals brings, so the crystal may be unstable against one.", "The values with spin–orbit coupling rest on a further run, with no atom moved. All the others leave it out. In our tests on six compounds, our DFT code and VASP differed by 0.01 eV per atom on average in the coupling's effect on the formation energy.", "The hull is built from a list of measured and predicted phases of these elements, in the same method. Most of those were relaxed by a learned potential and then loosely by DFT, which in a few left the potential's cell as it was.", "In our tests the cohesive energies of 22 transition metals missed by 0.4 eV per atom on average, and a compound carries its elements' errors in proportion.", "The states at the Fermi level are averaged over about 0.1 eV.", "A label such as Cu1 counts that element's sites, in the structure's order.", "The formation energy is relative to fcc Cu, fcc Pt and trigonal Te.", "Our list of phases has no other structure of this formula, so none was compared."], "structure": {"cell": {"a": 7.947, "c": 18.743}, "sites": [["Cu", "3a", 0, 0, 0], ["Cu", "6c", 0, 0, 0.3845], ["Pt", "9d", 0.5, 0, 0.5], ["Te", "6c", 0, 0, 0.242], ["Te", "18h", 0.155, 0.845, 0.0854]], "relaxed_in": "r²SCAN+rVV10", "before_relaxation": {"source": "a calculated one from the Alexandria database", "space_group": "R-3m", "cell": {"a": 8.064, "c": 18.937}, "sites": [["Cu", "3a", 0, 0, 0], ["Cu", "6c", 0, 0, 0.385], ["Pt", "9d", 0.5, 0, 0.5], ["Te", "6c", 0, 0, 0.2412], ["Te", "18h", 0.1539, 0.8461, 0.0858]]}}, "values": {"formation_energy_eV_per_atom": -0.234, "energy_above_hull_meV_per_atom": 66, "cohesive_energy_eV_per_atom": 3.86, "band_gap_eV": 0.0, "states_at_fermi_level_per_eV_per_atom": 0.53, "unenhanced_sommerfeld_coefficient_mJ_per_K2_per_mol_of_atoms": 1.24, "density_g_per_cm3": 8.73, "volume_Å3_per_atom": 24.41, "magnetic_order": "none", "formation_energy_with_spin_orbit_eV_per_atom": -0.219, "band_gap_with_spin_orbit_eV": 0.0, "states_at_fermi_level_with_spin_orbit_per_eV_per_atom": 0.54, "dimensions_of_bonding": 3, "is_polar": false, "nearest_neighbours_Å": {"Cu–Te": 2.54, "Pt–Te": 2.69}, "neighbours": {"Cu1": "6 Te at 2.67 Å [CuTe₆ octahedron]", "Cu2": "4 Te (3 at 2.54 and 1 at 2.67 Å) [CuTe₄ tetrahedron, angles 105 to 114°]", "Pt": "6 Te at 2.69 Å [PtTe₆ octahedron, angles 85 to 95°]", "Te1": "1 Cu at 2.67 Å and 3 Pt at 2.69 Å", "Te2": "2 Cu at 2.54 and 2.67 Å and 2 Pt at 2.69 Å"}, "shortest_distances_of_other_pairs_Å": {"Cu–Pt": 3.88, "Pt–Pt": 3.97}, "lowest_mixture_of_other_formulas": [{"formula": "PtTe2", "space_group": "P-3m1", "share_of_atoms": 0.643, "formation_energy_eV_per_atom": -0.427, "structure_is_from": "the Materials Project"}, {"formula": "Cu7Te4", "space_group": "P-3m1", "share_of_atoms": 0.196, "formation_energy_eV_per_atom": -0.071, "structure_is_from": "OQMD"}, {"formula": "Cu5Te4", "space_group": "Pmm2", "share_of_atoms": 0.161, "formation_energy_eV_per_atom": -0.076, "structure_is_from": "our own calculations"}], "energy_above_that_mixture_meV_per_atom": 66}, "notes_on_the_results": {"notes": ["Through its 6 Te, Cu1 shares edges with 6 Pt, and corners with 6 Cu (Cu–Te–Cu 129°). Through its 4 Te, Cu2 shares corners with 3 Cu (Cu–Te–Cu 129°) and 9 Pt. Through its 6 Te, Pt shares edges with 2 Cu and 4 Pt, and corners with 6 Cu.", "No lower state came from starting with parallel spins."], "on_the_method": {"known_error": "On compounds with a large volume per atom in our tests, it missed measured formation enthalpies by 0.06 eV per atom and volumes by 1.7% on average. Its competing phases and elements may have used any of our builds. Put on one zero, their energies agreed within 0.13 meV per atom in nine of ten, but about one magnetic run in fifty ended in another state."}}, "run_times": {"relaxation_and_ground_state": ["The learned potential PET-MAD, first guess at the structure, which DFT may not use (14 atoms): 9 s on 4 vCPUs (AMD EPYC).", "Our DFT code, r²SCAN+rVV10 single point, 2 runs (14 atoms): 19 s (98 k-points, light settings) and 26 s (3×3×3 k-mesh, spin-polarised) on 4 vCPUs (Intel Xeon).", "Our DFT code, r²SCAN+rVV10 single point, 3 runs (14 atoms): from 8 s to 13 s (both of those: 98 k-points, spin-polarised, light settings) on 16 vCPUs (Intel Xeon), summing to 32 s.", "Our DFT code, r²SCAN+rVV10 relaxation (14 atoms, 5×5×5 k-mesh, 5 steps): 8 s on 16 vCPUs (AMD EPYC).", "Our DFT code, r²SCAN+rVV10 single point with band energies (14 atoms, 5×5×5 k-mesh, bands at 91 k-points): 24 s on 16 vCPUs (Intel Xeon).", "Our DFT code, r²SCAN+rVV10 single point with density of states (14 atoms, 4×4×4 k-mesh, 8×8×8 k-mesh for the density of states): 10 s on 16 vCPUs (AMD EPYC).", "Our DFT code, r²SCAN+rVV10+SOC single point with density of states (14 atoms, 4×4×4 k-mesh, 8×8×8 k-mesh for the density of states): 21 s on 16 vCPUs (AMD EPYC).", "Together these used 29 vCPU-minutes."]}}